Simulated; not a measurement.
{"formula": "Y2ZnO4", "space_group": "C2/m", "property": "point defect", "of": {"defect": "interstitial H"}, "method": {"name": "HSE06 supercell at one k-point, with the atoms held where r²SCAN left them after a search in PBEsol, and corrected for its size", "program": "VASP 6.6.1, with our DFT code for the band gap and the permittivities, and pydefect 0.10.1 for the correction", "known_error": "Hydrogen's levels were 0.09 eV from measured ones on average in eight semiconductors, though in wide gaps it came out deep where a shallow state is also seen."}, "notes": ["Charges from +1 to −1 were calculated, in a supercell of 70 atoms whose images lie 9.7 Å apart. There, at one mean-value k-point, away from Γ, VASP relaxed eleven defect structures with PBEsol, and then, with r²SCAN, the best at each charge that the defect held. A relaxation stops, often at its first step in the second functional, once it is predicted to gain under 4 meV more in the first or 8 meV in the second, and that gain is counted. One that runs out of steps may have up to 50 meV left. The size correction (after Kumagai and Oba) uses a static permittivity of 11 to 25 by axis.", "Only its likeliest places were calculated, so a lower one may have been missed. Only the nearest neighbours are listed, so longer bonds may be left out.", "The remaining notes are on the crystal's structure and ground state.", "The gap in r²SCAN is typically 20 to 30% too narrow, by our tests."], "caution": "Some of these results are doubtful; see the notes after them.", "values": {"host_band_gap_eV": 4.63, "stable_charges": [1, -1], "transition_levels": [{"charges": "+1/-1", "above_valence_band_eV": 2.88, "below_conduction_band_eV": 1.75}]}, "structure": {"cell": {"a": 13.357, "b": 3.541, "c": 9.724, "beta": 121.08}, "sites": [["Y", "4i", 0.1132, 0, 0.4517], ["Y", "4i", 0.3433, 0, 0.1874], ["Zn", "4i", 0.349, 0, 0.7898], ["O", "4i", 0.0809, 0, 0.6544], ["O", "4i", 0.2548, 0, 0.3677], ["O", "4i", 0.298, 0, 0.9326], ["O", "4i", 0.4546, 0, 0.7211]], "relaxed_in": "r²SCAN", "starting_structure": "a guess, made by putting other elements into another crystal's structure, and relaxing or resizing it with learned potentials"}, "ground_state": {"method": "r²SCAN", "program": "our DFT code", "energy_above_hull_meV_per_atom": 63, "magnetic_order": "none"}, "notes_on_the_results": {"notes": ["VASP then ran HSE06 on four of the defect's structures and on the perfect cell, with the atoms held. Those are the states that were stable in r²SCAN or might become so, and the hybrid hasn't tested any other charge. The valence-band top is the perfect cell's highest level, moved by r²SCAN's step from its k-point to the true top, and the gap of 4.6 eV is HSE06's by our DFT code.", "As the Fermi level rises through the gap, the defect's charge goes from +1 to −1. (+1/−1) lies 2.88 eV above the valence-band top and 1.75 eV below the conduction-band bottom. It takes more than one electron at once (negative U), and there the charge 0 lies 1.22 eV higher.", "Counting from the valence-band top, the study from r²SCAN's energies, in the same gap, has (+1/−1) at 2.73 eV.", "At a charge of +1, it has 1 O at 0.99 Å. At a charge of −1, it has 2 Zn at 1.76 Å, and 2 Zn atoms have moved 0.8 Å towards it.", "HSE06 often makes so wide a gap too narrow, by a few tenths of an eV or, in the widest, by over 2 eV, so levels may lie further from one edge or both than is given, and one just inside the true gap may be missed."]}, "run_times": {"this_property": ["Our DFT code, r²SCAN single point (14 atoms, 54 k-points): 9 s on 4 vCPUs (Intel Xeon).", "Our DFT code, HSE06 single point with band energies (14 atoms, 36 k-points, bands at 2 k-points): 43 s on 16 vCPUs (Intel Xeon).", "Our DFT code, r²SCAN single point with band energies (14 atoms, 108 k-points, bands at 4 k-points): 16 s on 4 vCPUs (Intel Xeon).", "Our DFT code, r²SCAN DFPT Γ-point phonons, permittivity and Born charges with their ground state (14 atoms, 54 k-points, further k-points of its own for the field's response): 34 s on 16 vCPUs (AMD EPYC).", "pydefect, finite-size charge corrections, 19 runs: 2 to 5 s each on 4 vCPUs, summing to 52 s.", "Its runs, timed or not, include those on the perfect crystal, and the semilocal search for the defect's structures."]}}